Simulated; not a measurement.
{"formula": "Ag3AsSe3", "space_group": "R3c", "property": "band gap", "method": {"name": "HSE06, without phonons or spin–orbit coupling, but for the values that name the coupling", "program": "dft", "known_error": "In our tests on 80 compounds of Cu or Ag, HSE06 missed the measured gap by 0.35 eV on average, and was usually too narrow."}, "notes": ["HSE06's band edges were sought on its k-mesh, at points where the ground state's bands lie at or near their edges, and where its own levels pointed to a narrower gap. So a place that symmetry doesn't fix is usually taken from those bands, and is only rough.", "Coordinates of k are in the reciprocal axes of the conventional cell.", "The remaining notes are on the crystal's structure and ground state.", "A real form can lie above another if it is made at high pressure or temperature. DFT can also misrank two forms, as r²SCAN puts rutile above anatase, and hcp Co above bcc."], "caution": "The crystal's structure or ground state is in some doubt; see the notes after the results.", "values": {"band_gap_eV": 1.46, "gap_type": "indirect", "valence_top_at": "Γ", "conduction_bottom_at": "near k = (0, 0, 0.64)", "least_direct_gap_eV": 1.89, "least_direct_gap_at": "near k = (0, 0, 0.27)", "band_gap_with_spin_orbit_eV": 1.46}, "structure": {"cell": {"a": 11.389, "c": 8.957}, "sites": [["Ag", "18b", 0.0306, 0.4071, 0], ["As", "6a", 0, 0, 0.1219], ["Se", "18b", 0.2132, 0.4517, 0.6569]], "relaxed_in": "r²SCAN", "starting_structure": "a measured one from the Crystallography Open Database"}, "ground_state": {"method": "r²SCAN", "program": "dft", "energy_above_hull_meV_per_atom": 18, "band_gap_eV": 1.02, "magnetic_order": "none"}, "notes_on_the_results": {"notes": ["Spin–orbit coupling doesn't change the gap in r²SCAN on this structure, and so is taken not to change HSE06's.", "The remaining notes are on the crystal's structure and ground state.", "The crystal lies 18 meV per atom above another structure of this formula, in space group Pnma."]}, "run_times": {"this_property": ["HSE06 single point with band energies (14 atoms, 54 k-points, bands at 4 k-points): 86 s on 16 vCPUs (AMD EPYC).", "r²SCAN+SOC single point with band energies (14 atoms, 28 k-points, with a search for the band edges over many further k-points): 76 s on 16 vCPUs (AMD EPYC).", "Together these used 43 vCPU-minutes.", "Of these, the runs added for a study of the band edges with spin–orbit coupling (methods run: r²SCAN+SOC) used 20 vCPU-minutes.", "A calculation may also rest on runs that weren't added for it."]}}